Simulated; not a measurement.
{"formula": "Sb2O(SO4)(TeO3)", "space_group": "P-1", "property": "spin–orbit splittings at the band edges", "method": {"name": "r²SCAN with spin–orbit coupling", "program": "dft", "known_error": "In our tests on 11 semiconductors with no atom heavier than tellurium, r²SCAN's split-off energies were typically 5% under the measured ones (in Carrier and Wei, arXiv:cond-mat/0403409), while its gaps are usually too narrow, and its spin splittings have had only one test against measurement (Sakano et al., arXiv:1205.3005)."}, "notes": ["The bands, and so the gap, were made self-consistent with spin–orbit coupling, with no atom moved.", "The crystal has an inversion, which with time reversal keeps every level twofold, so no band's spins are split.", "Coordinates of k are in the reciprocal axes of the conventional cell.", "The remaining notes are on the crystal's structure and ground state.", "The gap in r²SCAN is typically 20 to 30% too narrow, by our tests."], "values": {"r²SCAN_gap_without_the_coupling_eV": 3.9, "r²SCAN_gap_with_the_coupling_eV": 3.84, "valence_top_at": "zone-boundary point k = (0.5, −0.5, 0.5)", "conduction_bottom_at": "near k = (0.42, 0.04, −0.42)", "valence_spin_splitting_meV": 0, "valence_spin_splitting_coefficient_α_eV_Å": 0, "conduction_spin_splitting_meV": 0, "conduction_spin_splitting_coefficient_α_eV_Å": 0}, "structure": {"cell": {"a": 5.631, "b": 7.328, "c": 9.638, "alpha": 96.9, "beta": 90.74, "gamma": 110.42}, "sites": [["Sb", "2i", 0.1509, 0.1256, 0.1936], ["Sb", "2i", 0.1514, 0.8353, 0.5015], ["Te", "2i", 0.2194, 0.5348, 0.7677], ["S", "2i", 0.3991, 0.7492, 0.1104], ["O", "2i", 0.0555, 0.0337, 0.3819], ["O", "2i", 0.0593, 0.7039, 0.7036], ["O", "2i", 0.1468, 0.3818, 0.5853], ["O", "2i", 0.276, 0.861, 0.2103], ["O", "2i", 0.2671, 0.5385, 0.1165], ["O", "2i", 0.3312, 0.1895, 0.8469], ["O", "2i", 0.3629, 0.7954, 0.9666], ["O", "2i", 0.4685, 0.3117, 0.2973]], "relaxed_in": "r²SCAN", "starting_structure": "a calculated one from the Open Quantum Materials Database"}, "ground_state": {"method": "r²SCAN", "program": "dft", "energy_above_hull_meV_per_atom": 0, "magnetic_order": "none"}, "notes_on_the_results": {"notes": ["Without the coupling, neither edge is a threefold level that lies clear of the other bands, so no split-off energy is given."]}, "run_times": {"this_property": ["r²SCAN+SOC single point with band energies (24 atoms, 24 k-points, with a search for the band edges over many further k-points): 26 s on 16 vCPUs (AMD EPYC)."]}}